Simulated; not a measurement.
{"formula": "KBeAmF6", "space_group": "P2_1/m", "property": "magnetic ground state among collinear orders", "method": {"name": "r²SCAN", "program": "dft", "known_error": "On compounds of Ce, Yb and the actinides in our tests, it told rightly whether a magnet has a net moment or is an antiferromagnet in 29 of 41, and gave moments to 30 of 43 that have no magnetic order."}, "notes": ["The moments are spins alone, and a site's is that within a sphere whose radius is about 0.4 of its atom's shortest bond.", "The values with spin–orbit coupling rest on a further run, with no atom moved and the spins started along c. All the others leave it out.", "Nearly all the compounds of Am from which the hull is built are copies of like elements' compounds, so a missing competing phase is likelier than usual.", "A partly filled 5f shell has several states in r²SCAN, and a calculation can end in one that is up to 0.1 eV per atom above the lowest, with another gap and another ranking of the magnetic orders. In our tests against measurement, r²SCAN bound trivalent americium too weakly, by about 0.8 eV for each Am atom, and tetravalent by 0.4. So it can make americium divalent where it really isn't.", "The moments on americium are the spins alone, without the orbital moment. In trivalent americium, the usual kind, the orbital moment cancels the spin, so americium may really have no moment.", "r²SCAN puts the filled 5f levels of americium too high and the empty ones too low, so the real gap may be much wider than r²SCAN's, as it was by 1.5 to 2 eV in our tests of three dioxides.", "With spin–orbit coupling a gap in r²SCAN is usually too narrow, so it needn't be nearer the real one than the gap without."], "caution": "Some of these results are doubtful; see the notes after them.", "values": {"magnetic_order": "antiferromagnetic", "kind_of_order_is_decided_in_this_method": true, "net_moment_μB_per_formula_unit": 0.0, "site_moments_μB": {"Am": [5.47, -5.47]}, "with_spin_orbit": {"sizes_of_spin_moments_μB": {"Am": 5.29}}, "without_it_on_the_same_k_points": {"sizes_of_spin_moments_μB": {"Am": 5.47}}, "list_of_orders": [{"order": "spins opposed in all of the Am–Am pairs at 3.90 Å, none at 6.06 Å and all at 7.14 Å", "energy_meV_per_magnetic_atom": -2.4}, {"order": "spins opposed in all of the Am–Am pairs at 3.90 Å, 1/3 at 6.06 Å and all at 7.14 Å", "energy_meV_per_magnetic_atom": -2.4}, {"order": "the ground state's order (spins opposed in all of the Am–Am pairs at 3.90 Å, 2/3 at 6.06 Å and none at 7.14 Å)", "energy_meV_per_magnetic_atom": -2.4}, {"order": "spins opposed in all of the Am–Am pairs at 3.90 Å, 1/3 at 6.06 Å and none at 7.14 Å", "energy_meV_per_magnetic_atom": -2.3}, {"order": "parallel spins", "energy_meV_per_magnetic_atom": 0}]}, "structure": {"cell": {"a": 6.339, "b": 6.056, "c": 7.141, "beta": 112.2}, "sites": [["K", "2e", 0.0679, 0.25, 0.2079], ["Be", "2e", 0.7634, 0.25, 0.5291], ["Am", "2e", 0.3858, 0.25, 0.8174], ["F", "2e", 0.5369, 0.25, 0.5608], ["F", "2e", 0.9696, 0.25, 0.7343], ["F", "4f", 0.2229, 0.5456, 0.5963], ["F", "4f", 0.3094, 0.5028, 0.0374]], "relaxed_in": "r²SCAN", "starting_structure": "a guess, made by putting other elements into another crystal's structure, with its cell estimated from like compounds, by learned potentials and a fit to DFT's volumes"}, "ground_state": {"method": "r²SCAN", "program": "dft", "energy_above_hull_meV_per_atom": 10}, "notes_on_the_results": {"notes": ["By their coarse meshes of k-points, the list's energies can be several meV off.", "Spins are opposed in all of the Am–Am pairs at 3.90 Å. The spins form alternating (010) layers, 3.0 Å apart.", "This is the lowest state found from 12 collinear starts. The list's distances and energies, per Am, are from rougher runs with fewer k-points, on the structure relaxed from parallel spins. With the full k-points, and relaxed only where that promised a gain, this state lies 2.4 meV per Am below parallel spins. Relaxing this order promised next to no gain, so its structure is the one to which the parallel start relaxed. The order that is lowest in the list has no final run to set against this one, so the pattern of the opposed spins is in doubt. The list leaves out further states, from −1.2 up."]}}